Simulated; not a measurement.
{"material": "amorphous SiO₂/largely crystalline HfO₂ with an oxide layer of 50% Al and 50% B", "family": "dipole layers between amorphous silica and largely crystalline hafnia", "design": {"dopant": "Al", "codopant": "B", "share": 50}, "added_cations_1e14_per_cm2": {"Al": 3.63, "B": 3.63}, "method": "Learned potentials made this structure. NEP89 quenched the two films, and PET-MAD relaxed them, and then, with every mass set to 25 u, melted the middle of the stack at 5000 K, held it at 3200 K for 4.5 ps, cooled it to 1400 K in 9 ps and then to 100 K, and relaxed it. r²SCAN at 500 eV (PAW, Γ point, dipole correction) then relaxed it for up to 12 steps, towards 0.12 eV/Å. Atoms tagged 0 stayed where the potentials put them, and those tagged 2 moved as one body. The undoped stacks' and crystalline oxides' values were calculated beforehand in the DFT code, with the same PAW files. A threshold shift is the vacuum step of a blank, which is the same stack with a layer of HfO₂, less this stack's.", "check_against_measurements": "This method missed its check: for six elements, differences between mean shifts were 0.32 V off, where 0.25 was allowed and predicting no change gives 0.44. That supports a large change's direction, and not its size. The other quantities are unchecked. Measured with Al alone, in other stacks: +40 mV for each 10¹⁴/cm² (Suarez-Segovia et al., IEEE Electron Device Letters), and +0.12 V for 0.56 nm of its oxide (Zheng et al., IEEE Transactions on Electron Devices, 2022). No measured shift was compared for B.", "limits": "There is no silicon channel, gate metal or fixed charge, and the layer was put at the interface by hand. The potentials have no explicit long-range electrostatics. PET-MAD's energies favour large dipoles more than r²SCAN's do, so it probably exaggerates differences between layers. The slab's free faces can set its gap. The melt's height is fixed by an assumed volume for each oxide, which the added thickness mostly repeats.", "note": "This is one small glass. Its step scatters from glass to glass by 0.6 to 1.2 V, depending on the layer, so only the mean of many is a prediction. A state's shares are as the DFT code divides it among the atoms, and another division would give other shares.", "zero_of_the_shifts": "The blank only adds HfO₂ to HfO₂, which should shift nothing, yet its vacuum step lies 0.26 ± 0.05 V from that of the stack with no layer, for an unknown cause. So the zero of these shifts is unsure by about that much, and those from the blank were mostly more negative than the measured ones.", "threshold_shift_of_all_cells_V": {"mean": 0.003, "standard_error": 0.094, "cells": 128, "mean_from_the_stack_with_no_layer": 0.268}, "r2SCAN": {"vacuum_step_hafnia_less_silica_eV": -0.176, "slab_gap_eV": 4.35, "highest_filled_state_shares": {"O": 0.96, "Si": 0.0, "Hf": 0.04, "B": 0.0, "Al": 0.0}, "lowest_empty_state_shares": {"O": 0.43, "Si": 0.02, "Hf": 0.54, "B": 0.0, "Al": 0.0}, "threshold_shift_V": -0.775, "largest_force_left_eV_per_angstrom": 0.068, "dopants": {"Al": {"effective_coordination_number": 4.3, "oxygen_bond_angstrom": 1.803, "share_of_its_oxygens_on_Si": 0.38, "share_of_its_oxygens_on_Hf": 0.69}, "B": {"effective_coordination_number": 2.75, "oxygen_bond_angstrom": 1.349, "share_of_its_oxygens_on_Si": 0.18, "share_of_its_oxygens_on_Hf": 0.73}}, "Si_O_Si_bridges": 42, "oxygens_on_one_Si": 13, "O_O_bonds": 0}, "structure_from_the_learned_potentials": {"cell_angstrom": [10.5, 10.5, 28.0], "elements": "O O O O Si O O Si O O O Si O O Si O O Si O O O O O O O O O O Si O Si O Si O O Si O Si O O O O Si O Si O O Si O O Si Si Si O O Si O O O O O Si Si O Si Si O Si Si Si O O O O O O O O O O Hf Hf Hf Hf Hf O Hf O O Hf Hf O O O O O O O O Hf O O O Hf Hf O Hf O O Hf Hf O Hf O O Hf O O O O O O Hf O O Hf Hf Hf O O Hf Hf Hf O Hf O O O O O O O O O B B O O B O O Al O O Al O Al O Al B O O O O", "tags": "01000010101100001000110010110110011101110110101010101000111111100011011021212121222121112212122222112212122111122221211112211211211122221111122111111111111111111111", "positions_angstrom": [[1.927, 1.31, 7.476], [8.93, 9.222, 12.211], [3.949, 4.829, 5.705], [0.362, 1.265, 5.356], [1.901, 1.433, 5.844], [4.692, 8.739, 5.221], [6.686, 7.016, 11.756], [2.369, 4.428, 5.835], [0.211, 1.917, 12.111], [0.579, 6.617, 7.279], [0.286, 6.782, 11.593], [5.443, 6.182, 12.847], [9.398, 4.539, 7.056], [5.057, 4.369, 7.906], [8.849, 8.543, 5.901], [2.846, 0.21, 5.329], [1.085, 9.21, 12.042], [0.757, 1.27, 8.593], [10.086, 7.746, 5.18], [2.122, 8.178, 5.7], [8.873, 4.839, 14.914], [8.726, 5.243, 11.347], [7.41, 8.107, 5.268], [7.438, 3.297, 8.282], [5.261, 3.062, 10.196], [5.612, 6.641, 6.515], [4.915, 7.878, 9.354], [2.514, 8.082, 10.177], [5.364, 5.053, 6.475], [0.784, 4.279, 11.56], [4.304, 2.627, 11.482], [6.166, 9.104, 7.339], [8.04, 3.655, 6.804], [2.731, 2.549, 11.052], [10.454, 5.266, 9.344], [9.072, 8.457, 9.033], [9.86, 1.13, 7.788], [8.788, 10.247, 15.898], [4.739, 1.107, 11.806], [0.611, 2.557, 9.558], [2.357, 2.89, 5.282], [8.492, 9.884, 9.613], [7.505, 6.216, 10.636], [6.804, 4.389, 5.994], [1.15, 2.776, 11.088], [1.598, 4.3, 7.291], [4.356, 9.049, 11.643], [5.981, 8.136, 6.032], [6.734, 9.92, 11.562], [1.528, 5.65, 5.08], [5.207, 10.295, 11.095], [9.491, 1.085, 6.201], [6.088, 3.895, 9.069], [8.904, 10.156, 5.749], [3.611, 9.394, 7.527], [0.962, 7.053, 5.762], [4.421, 3.361, 12.874], [0.074, 8.398, 9.556], [8.275, 7.256, 9.73], [1.254, 0.082, 9.662], [6.59, 5.231, 9.815], [8.28, 10.29, 11.155], [4.007, 7.744, 10.718], [8.875, 8.168, 7.475], [4.966, 9.235, 8.418], [0.256, 5.11, 7.794], [4.277, 6.431, 11.631], [10.383, 5.431, 10.925], [3.306, 9.262, 5.928], [1.271, 9.104, 10.392], [5.178, 10.448, 9.472], [8.444, 2.309, 5.981], [2.5, 6.707, 22.857], [10.067, 9.858, 16.755], [2.496, 1.458, 22.86], [8.211, 6.474, 17.117], [5.997, 9.147, 22.916], [9.445, 0.485, 19.222], [4.244, 1.497, 20.906], [3.354, 3.367, 15.912], [9.498, 5.336, 21.386], [4.248, 2.751, 22.49], [0.749, 7.999, 22.488], [0.506, 10.026, 18.525], [7.746, 8.0, 22.488], [8.391, 8.809, 15.171], [0.775, 5.366, 18.238], [10.147, 8.252, 18.86], [7.747, 1.5, 20.905], [0.748, 2.749, 22.489], [4.298, 7.373, 15.371], [2.498, 9.148, 22.92], [1.456, 3.782, 17.353], [0.749, 4.221, 21.1], [0.744, 1.499, 20.904], [2.498, 3.899, 22.918], [9.496, 6.704, 22.858], [7.745, 6.75, 20.903], [6.226, 4.577, 16.153], [9.421, 6.832, 15.507], [5.996, 6.706, 22.858], [9.498, 3.895, 22.911], [0.456, 6.423, 16.644], [2.5, 0.086, 21.391], [7.2, 8.731, 13.47], [5.997, 1.458, 22.86], [5.997, 5.336, 21.387], [4.33, 5.682, 14.101], [8.725, 6.87, 13.449], [8.428, 7.36, 18.942], [8.268, 2.797, 15.204], [7.747, 9.473, 21.1], [5.998, 0.086, 21.39], [9.498, 9.144, 22.911], [5.998, 3.898, 22.915], [7.596, 1.411, 18.722], [4.245, 6.748, 20.901], [4.704, 8.388, 18.54], [3.424, 2.808, 18.231], [6.258, 10.17, 14.258], [6.089, 5.703, 19.09], [4.247, 4.221, 21.1], [4.247, 7.998, 22.488], [7.058, 8.611, 18.356], [6.537, 3.026, 18.772], [7.748, 2.751, 22.488], [4.062, 0.999, 18.601], [4.879, 3.826, 14.784], [4.248, 9.471, 21.101], [2.465, 5.674, 19.257], [7.261, 4.566, 17.762], [4.259, 6.496, 18.759], [9.499, 0.086, 21.388], [0.751, 9.472, 21.101], [2.498, 5.336, 21.388], [7.747, 4.222, 21.099], [6.529, 4.947, 13.143], [7.499, 0.375, 16.764], [8.517, 2.968, 17.165], [9.4, 5.383, 19.158], [5.958, 0.426, 19.264], [9.498, 1.454, 22.861], [0.747, 6.747, 20.903], [1.496, 0.267, 14.526], [9.357, 2.146, 12.28], [5.833, 8.526, 17.749], [0.32, 8.057, 14.261], [8.815, 3.143, 13.067], [2.746, 3.315, 17.154], [5.764, 7.468, 13.871], [4.658, 0.621, 16.784], [10.091, 7.912, 12.677], [2.444, 10.433, 19.251], [3.06, 8.524, 14.499], [1.638, 9.14, 13.806], [3.705, 6.287, 16.89], [5.982, 0.583, 15.7], [8.513, 1.322, 11.545], [8.308, 5.045, 13.205], [1.576, 0.501, 15.768], [1.703, 0.713, 16.998], [6.348, 2.249, 15.021], [9.09, 0.996, 14.888], [5.693, 8.423, 16.399]]}, "structure_after_r2SCAN": {"cell_angstrom": [10.5, 10.5, 28.0], "elements": "O O O O Si O O Si O O O Si O O Si O O Si O O O O O O O O O O Si O Si O Si O O Si O Si O O O O Si O Si O O Si O O Si Si Si O O Si O O O O O Si Si O Si Si O Si Si Si O O O O O O O O O O Hf Hf Hf Hf Hf O Hf O O Hf Hf O O O O O O O O Hf O O O Hf Hf O Hf O O Hf Hf O Hf O O Hf O O O O O O Hf O O Hf Hf Hf O O Hf Hf Hf O Hf O O O O O O O O O B B O O B O O Al O O Al O Al O Al B O O O O", "tags": "01000010101100001000110010110110011101110110101010101000111111100011011021212121222121112212122222112212122111122221211112211211211122221111122111111111111111111111", "positions_angstrom": [[1.927, 1.31, 7.476], [8.947, 9.333, 12.106], [3.949, 4.829, 5.705], [0.362, 1.265, 5.356], [1.901, 1.433, 5.844], [4.692, 8.739, 5.221], [6.672, 7.109, 11.688], [2.369, 4.428, 5.835], [0.227, 2.03, 12.118], [0.579, 6.617, 7.279], [0.3, 6.877, 11.548], [5.489, 6.227, 12.814], [9.398, 4.539, 7.056], [5.057, 4.369, 7.906], [8.849, 8.543, 5.901], [2.846, 0.21, 5.329], [1.076, 9.294, 11.991], [0.757, 1.27, 8.593], [10.086, 7.746, 5.18], [2.122, 8.178, 5.7], [8.889, 4.987, 14.858], [8.746, 5.328, 11.3], [7.41, 8.107, 5.268], [7.438, 3.297, 8.282], [5.297, 3.12, 10.204], [5.612, 6.641, 6.515], [4.934, 7.884, 9.339], [2.56, 8.146, 10.182], [5.364, 5.053, 6.475], [0.811, 4.368, 11.515], [4.29, 2.693, 11.452], [6.166, 9.104, 7.339], [8.04, 3.655, 6.804], [2.73, 2.65, 10.984], [10.441, 5.306, 9.327], [9.107, 8.519, 9.014], [9.86, 1.13, 7.788], [8.704, 10.428, 15.75], [4.658, 1.153, 11.751], [0.597, 2.577, 9.539], [2.357, 2.89, 5.282], [8.563, 9.978, 9.533], [7.518, 6.287, 10.603], [6.804, 4.389, 5.994], [1.149, 2.854, 11.059], [1.598, 4.3, 7.291], [4.463, 9.074, 11.628], [5.981, 8.136, 6.032], [6.771, 10.08, 11.425], [1.528, 5.65, 5.08], [5.211, 10.372, 11.049], [9.491, 1.085, 6.201], [6.111, 3.934, 9.066], [8.904, 10.156, 5.749], [3.611, 9.394, 7.527], [0.962, 7.053, 5.762], [4.402, 3.432, 12.836], [0.127, 8.435, 9.482], [8.295, 7.356, 9.742], [1.275, 0.118, 9.658], [6.64, 5.296, 9.742], [8.329, 10.422, 11.064], [4.048, 7.782, 10.718], [8.875, 8.168, 7.475], [4.966, 9.235, 8.418], [0.256, 5.11, 7.794], [4.301, 6.464, 11.611], [10.396, 5.514, 10.901], [3.306, 9.262, 5.928], [1.294, 9.138, 10.365], [5.135, 10.485, 9.427], [8.444, 2.309, 5.981], [2.372, 6.966, 22.668], [9.99, 10.008, 16.589], [2.368, 1.717, 22.671], [8.041, 6.727, 16.921], [5.869, 9.406, 22.726], [9.319, 0.74, 19.037], [4.116, 1.756, 20.716], [3.207, 3.541, 15.779], [9.37, 5.595, 21.196], [4.12, 3.01, 22.3], [0.621, 8.258, 22.298], [0.37, 10.268, 18.375], [7.618, 8.259, 22.298], [8.309, 8.999, 15.003], [0.624, 5.532, 18.164], [9.902, 8.536, 18.754], [7.619, 1.759, 20.716], [0.62, 3.008, 22.299], [4.333, 7.545, 15.226], [2.37, 9.407, 22.73], [1.309, 4.015, 17.197], [0.621, 4.48, 20.91], [0.616, 1.758, 20.714], [2.37, 4.158, 22.728], [9.368, 6.963, 22.668], [7.617, 7.009, 20.713], [6.394, 4.538, 15.953], [9.35, 6.995, 15.413], [5.868, 6.966, 22.668], [9.37, 4.154, 22.721], [0.352, 6.641, 16.616], [2.372, 0.345, 21.201], [7.164, 8.867, 13.308], [5.869, 1.717, 22.671], [5.869, 5.595, 21.197], [4.386, 5.762, 14.047], [8.728, 6.982, 13.339], [8.219, 7.604, 18.757], [8.068, 2.98, 15.14], [7.619, 9.732, 20.91], [5.87, 0.346, 21.2], [9.37, 9.403, 22.722], [5.87, 4.157, 22.725], [7.477, 1.615, 18.539], [4.117, 7.007, 20.711], [4.45, 8.595, 18.283], [3.281, 3.085, 18.111], [6.129, 10.266, 14.026], [6.01, 5.928, 18.924], [4.119, 4.48, 20.911], [4.119, 8.257, 22.298], [6.807, 8.811, 18.213], [6.394, 3.239, 18.638], [7.62, 3.01, 22.299], [3.943, 1.277, 18.455], [4.823, 3.874, 14.752], [4.12, 9.73, 20.912], [2.354, 5.923, 19.053], [7.25, 4.727, 17.697], [4.165, 6.688, 18.594], [9.371, 0.345, 21.198], [0.623, 9.731, 20.912], [2.37, 5.595, 21.198], [7.619, 4.482, 20.909], [6.58, 5.0, 13.023], [7.397, 0.495, 16.622], [8.44, 3.08, 17.108], [9.171, 5.574, 18.948], [5.826, 0.635, 19.074], [9.37, 1.713, 22.671], [0.619, 7.006, 20.714], [1.52, 0.411, 14.428], [9.367, 2.263, 12.263], [5.608, 8.845, 17.577], [0.27, 8.223, 14.211], [8.804, 3.265, 13.015], [2.597, 3.537, 17.018], [5.876, 7.495, 13.868], [4.496, 0.906, 16.634], [10.085, 8.022, 12.616], [2.319, 10.684, 19.053], [3.031, 8.573, 14.319], [1.596, 9.275, 13.752], [3.912, 6.338, 16.694], [5.821, 0.52, 15.582], [8.559, 1.447, 11.47], [8.348, 5.143, 13.151], [1.462, 0.777, 15.64], [1.448, 1.1, 16.851], [6.206, 2.255, 14.898], [8.98, 1.198, 14.775], [5.502, 8.963, 16.206]]}, "run_times": ["melt and quench of 2 cells with the learned potential PET-MAD, 64 runs (164 atoms): 2,103 to 6,297 s each on 4 vCPUs (AMD EPYC, Intel Xeon).", "r²SCAN relaxation, 128 runs (164 atoms): 118 to 925 s each on 16 vCPUs (AMD EPYC, Intel Xeon).", "HSE06 single point, 4 runs (164 atoms): 369 to 558 s each on 16 vCPUs (AMD EPYC)."]}